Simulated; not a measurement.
{"film": "IrAl", "face": "IrAl(110)", "precursor": "Ir(CH2CHCH2)(CO)3", "co_reactants": ["Al(C2H5)3"], "about": "A calculated cycle of thermal atomic layer deposition (ALD), in growth on one face of the film itself, so it says nothing of nucleation on another material. Its values are calculated, and use a measurement only where they say so. The precursor and the process may never have been tried, and volatility wasn't calculated. * marks an adsorbed species, (g) a gas and (s) a solid. Formulas show which atoms are joined, and no multiple bonds.", "caveat": "In rev-vdW-DF2's tests of this slab with Cl, CO and an adatom, a finer k-mesh than the energies' moved an energy of adsorption by up to 0.04 eV (2.2%), a wider cell (where the site was the same) by 0.02 eV (1.0%), and more held layers by 0.08 eV (4.1%), where the percentages are of those energies' mean size.", "series": ["Thermal ALD on IrAl(110) with Al(C2H5)3, in which the metal's precursor changes", "Thermal ALD on IrAl(110) from Ir(CH2CHCH2)(CO)3, in which the co-reactant changes", "Thermal ALD from Ir(CH2CHCH2)(CO)3 and Al(C2H5)3, in which the film or its face changes"], "conditions": "Ir(CH2CHCH2)(CO)3 at 10 Pa for 2 s, then Al(C2H5)3 at 100 Pa for 10 s, each followed by 5 s in vacuum. Single Al(C2H5)3 units are in equilibrium with larger molecules, which are taken to land as such units with no barrier.", "method": {"slab": "The slab was cut from the crystal at rev-vdW-DF2's lattice (a = 3.006 Å), and is 6.5 Å thick, with its lowest 50% of atoms held and Al and Ir outermost. In rev-vdW-DF2 it had the lowest surface energy, by only 1 to 3%, of 8 endings of 5 low-index faces that aren't polar, each in its smallest cell, at chemical potentials midway between those of the film's equilibria with its two neighbouring solids.", "dft": "Plane-wave PAW DFT in our DFT code. Each adsorbed fragment and each step was calculated alone on a slab about 11 to 14 Å wide. Learned potentials proposed poses and paths, and rev-vdW-DF2 gave the structures and the adsorbates' harmonic vibrations. r²SCAN+rVV10, optB88-vdW and RPBE are single points on those. optB88-vdW is close kin to rev-vdW-DF2, so their agreement shows little. RPBE has no dispersion, and can leave a molecule unbound on those structures, which acts as a false barrier to its landing, so its kinetics means little for bulky precursors.", "network": "The steps were listed by rule: the loss of each ligand, the scissions of small fragments, chosen transfers of H and of ligands, and the ways to volatile products. A step outside that list may be faster. A metal complex or silane that any of our cycles doses is taken only in the pose in which it lands, even where a step makes it on the face. Some have a form that is lower by 0.2 to about 2 eV, so such a step can be far too slow. A larger ligand breaks down only by the one or two routes that a rough search with the learned potential PET-MAD found easiest, and takes H in one order. That choice matters: for one Ru precursor, adding other cycles' carbon fragments cut the growth 7 to 600 times, and the precursor's own deposition thousands of times. The co-reactant by itself runs on all this cycle's steps, which depend on the precursor's ligands, so its own deposit, and whether growth counts as self-limited, can differ greatly between cycles on one face.", "rates": "Harmonic transition-state theory, on the adsorbates' own modes less a saddle's lowest, with those under 50 cm⁻¹ raised to that, and ideal gases with their full entropy. There's no tunnelling, and equivalent paths count once. Diffusion and a molecule's landing in its adsorbed state are assumed to have no barrier. An atom joins or leaves a solid, with no barrier, as a bare adatom. On a flat face a lone one usually lies well above the solid, so the last ligand may leave more easily at a real step or island. A metal atom can also do so with one of the face's O, as at a kink, and in a further run with one halogen. Either can give etching, which may or may not be real. Where DFT's layers of a compound film's own elements, or of Al or Zn, gather into islands, atoms also pass straight between those and the solids, which can speed etching as well as growth, though a step's values are a lone adatom's. Other atoms first have to leave theirs.", "simulation": "Our own mean-field rate equations, with 15 sites a nm² and nothing fitted to measurements, ran from the clean face for up to 100 cycles. Residues can go on building up for thousands, so even a growth that isn't marked as still changing may later fall, or stop. By-products never return, one with a metal, Si or B but no C or H leaves no faster than its vapour pressure in that functional allows (where it isn't also a reactant, and the calculated solids and 100 Pa of O2 can make it up; RPBE's is often many powers of ten above the others', and can give false etching), and the face keeps its structure. In a cycle, residues stay on top and block the face, and a solid that their chemical potentials favour is only noted. The precursor was also run by itself, on the steps that all its cycles on this face share, and once more with its metal's carbides, nitrides, oxides and phosphides free to grow and one atomic layer of the film within reach. Any carbon of its own can also become graphite, with no barrier, in a third such run, and in no other. In those three its own O, and its N except on a nitride, are crowded as its other fragments are. No other solid has a surface of its own, so the model can miss the growth of an oxide that ends a real window. The cycles ended sooner only where they repeated exactly, or were very slow to integrate. Any others are marked as still changing if their deposit varied by over 5% plus 0.005 atoms a nm² in the last 30, unless they swing. A swing's mean can depend on the time steps. The metal and each calculated compound of the film's two elements can grow, with no barrier to nucleation or to mixing, though a bare metal atom reaches a compound only through its pure solid, and one atomic layer of the earlier film can react in each cycle, or in the whole of a reactant's run by itself. Many windows rest on that depth. Bare foreign adatoms that are under 1e-20 a site name no solid, unless the face also holds islands of them, or bare carbon chains.", "crowding": "A fragment's binding weakens as in DFT's layers of it, or of one with the same two or more atoms other than H, and steeply beyond the densest, which a small cell can make too sharp for a large ligand. Any other, and NH3, is raised by the layer's spreading pressure times its van der Waals footprint, and if it's volatile by at most its binding. Any attraction in DFT's layers is left out, unless single atoms gather into islands. A gas with a calculated vapour pressure counts as volatile above 1e-4 Pa, a sharp switch that can itself start or stop the growth. Only this cycle's own layers lend their curves, so another cycle on this face may crowd the same fragment differently. A molecule that may lie on top of the layer takes almost no room, so one that evaporates slowly can pile up past a layer. A metal complex's saddle is raised as its reactants are, and any other by the mean of its two sides. There are no hydrogen bonds between unlike species, so NH3 and H2O are hindered too much. In 5678 of our rev-vdW-DF2 calculations of a fragment or a saddle in a layer of another, made after this rule was chosen, the mean rise was 0.52 eV, and 0.80 eV by this rule, whose mean error was 0.50 eV (77% of the rises' mean size). 40% of those layers were of O, CO, Cl or F, and 75% on pure metals. A full layer can jam, since a step's products need their whole size in it, which can give a false lack of growth. Growth can be very sensitive to those sizes: making one residue 7% smaller cut one cycle's a hundredfold, and giving fragments that differ only in H their own sizes, in place of one, moved some onsets by over 200 K, in several functionals alike. The model also assumes that H crowds only H, that bare metal atoms crowd only each other, that a co-reactant's own O, N, halogen, Si, B, Al or Zn species crowd only each other (but for O beside a halide or oxide precursor), and that all the rest crowd each other. In DFT's layers those groups do crowd each other. The assumption stands in for a real layer's defects and for reactions on top of it, so the groups' amounts can add up to more than a real face holds. One further run has a single group. Where a layer was calculated in two cells, and its lone fragment binds more strongly in the wider one than in the narrower, that gain is left out, as is any smaller repulsion."}, "checks_against_measurements": ["This model missed our pass mark against published processes (70% of each outcome right, and temperatures within 50 K, better than guessing their median and 75% in order). So did an earlier version, whose cases guided its changes. It ran at its own doses, on flat faces, and is fitted to no case, but wasn't built blind to any. Growth counted, self-limited or not, at any temperature that the paper tried, unless one foreign solid stayed favoured. The figures are rev-vdW-DF2's. Its new cases are too few for a pass. Of 6 processes that grew the metal, it grew it in 3, but all of those are just old cases with one more dose. In 6 that grew an oxide or a nitride, it grew no metal, but nothing else either. For 7 precursors, its temperatures of decomposition were a mean 219 K from the published ones (42% of the absolute temperature; +162 K with its sign), or 120 K (23%; +40 K) if their carbon can become graphite, against 85 K for guessing their median. Many of the published ones are only upper bounds, and one is disputed. On the old cases, which are no test of the changes, it grew the metal in 19 of the 24 that did (RPBE in 4, and rev-vdW-DF2 in 2 if every adsorbate crowds every other), and wrongly in 3 of the 11 that didn't. It was off by 78 K (16%; +58 K) in 18 lowest reported temperatures of growth, against 47 K for guessing, and by 267 K (50%; +255 K) in 8 of decomposition, or 126 K (24%; +37 K) with graphite, against 86 K. Temperatures outside 50 to 650 °C count as those ends, and without graphite 9 of the 15 precursors didn't decompose below 650 °C. Most of the processes that grew the metal burn the ligands of Ru, Rh or Ir, and none confirms the model's growth from a chloride, or of a silicide or an aluminide.", "Against the tabulated enthalpies of 26 whole reactions of 12 precursors (halides, carbonyls and RuO₄), for each molecule of precursor, the mean absolute error was 1.57 eV (47% of the mean size) in rev-vdW-DF2, 1.59 (47%) in r²SCAN+rVV10, 1.94 (57%) in optB88-vdW and 1.76 (52%) in RPBE. Every one was too far uphill in every method, so the methods' spread doesn't show this error. VASP repeated three of them in all but RPBE, and was a further 0.05 to 0.36 eV uphill (2% to 13% of the error). In rev-vdW-DF2, 93 differences between them of over 0.3 eV (5.1 on average) were 15% off, and 95% had the right sign. So rev-vdW-DF2 missed our pass mark (0.5 eV and 15%). For 3 that burn two precursors' ligands, the mean absolute error was 5.53 eV (8.9% of the mean size) in rev-vdW-DF2, 4.46 (7.1%) in r²SCAN+rVV10, 5.67 (9.1%) in optB88-vdW and 4.88 (7.8%) in RPBE. So rev-vdW-DF2 missed our pass mark (the same).", "Against 15 barriers of small molecules on Ru, Rh, Ir and NiAl, derived from measurements (three are those of functionals that match molecular beams, one of them RPBE), the mean absolute error was 0.41 eV (46% of the mean size) in rev-vdW-DF2, 0.50 (55%) in r²SCAN+rVV10, 0.35 (39%) in optB88-vdW and 0.16 (18%) in RPBE. On average rev-vdW-DF2 put the 7 from the gas 0.56 eV (77%) too low, the 5 splittings on the surface 0.29 eV (31%) too low and the 3 recombinations 0.28 eV (22%) too high. In rev-vdW-DF2, 29 differences between them of over 0.2 eV (0.87 on average) were 58% off, and 86% had the right sign. So rev-vdW-DF2 missed our pass mark (0.2 eV and 25%, with differences under 50% off and 85% right in sign). RPBE met it. Trends between faces are barely tested. No measured case had a halogen, a precursor or a large ligand, or was on Mo or a silicide.", "Against 9 binding energies of H, O and small molecules on Ru, Rh and Ir, derived from measurements, the mean absolute error was 0.33 eV (29% of the mean size) in rev-vdW-DF2, 0.49 (43%) in r²SCAN+rVV10, 0.33 (29%) in optB88-vdW and 0.29 (25%) in RPBE. In rev-vdW-DF2, all of them were too strong. RPBE's error is mostly that of NH₃ and two alkanes, which it binds too weakly or not at all. In rev-vdW-DF2, 7 differences between them of over 0.2 eV (0.61 on average) were 25% off, and 100% had the right sign. So rev-vdW-DF2 missed our pass mark (0.2 eV and 25%, with differences under 50% off and 85% right in sign). Trends between faces are barely tested. No measured case had a halogen, a precursor or a large ligand, or was on Mo or a compound."], "this_network": {"fragments": 54, "steps": {"with a saddle": 80, "with no saddle on their lowest proposed path": 1, "with an estimated top": 2}, "layers": 14}, "how_steps_are_given": "Each functional's list is the reaction energy and the barrier (electronic, in eV), and log10 of the rate constant per second at 200, 300 and 400 °C. All are for the bare face, and count from reactants that lie apart, so crowding changes them. A rate is the constant times each reactant's coverage, and a landing's is for one site at its dose's pressure. The bonds and the prefactor are rev-vdW-DF2's, and the prefactor goes with the electronic barrier at 300 °C. The lists of fastest steps rank only scissions, chosen transfers and desorption, and not additions or most other reverse steps, which may be faster.", "cycle": {"simulation": "rev-vdW-DF2's at 400 °C", "outcome": "no growth of IrAl, with solid C favoured", "route": "A closed route for one unit of film, which doesn't run at any useful rate. It's pieced together from the commonest steps in any of that simulation's cycles, with a preference for taking up a co-reactant and for ordinary by-products.", "net": {"reaction": "Ir(CH2CHCH2)(CO)3(g) + Al(C2H5)3(g) → IrAl(s) + 5/6 CH3CHCH2(g) + 13/4 C2H4(g) + 3 CO(g) + H2(g)", "electronic energy, and free energy at 200, 300 and 400 °C with each gas at 1 bar, in eV": {"rev-vdW-DF2": [2.3, -2.11, -2.93, -3.73], "r²SCAN+rVV10": [2.54, -1.88, -2.69, -3.49], "optB88-vdW": [2.27, -2.14, -2.96, -3.76], "RPBE": [1.85, -2.57, -3.38, -4.19]}, "agreement": "The functionals agree on the sign at 300 °C, where they differ by up to 0.69 eV, or 23% of its mean size.", "by_other_methods": {"about": "Enthalpy at 298 K, partly from measurement. The gases and the solid's free atoms are in each method, in Gaussians, with rev-vdW-DF2's vibrations. The atoms condense by their elements' measured enthalpies of sublimation (CRC Handbook, 2000), and a compound forms from its elements in rev-vdW-DF2. It has no spin–orbit coupling, whose lowering of a heavy atom would put deposition further downhill. No rate or simulation uses it. Against the tabulated enthalpies of 12 reductions of gaseous halides and oxides by H₂, the mean absolute error was 0.46 eV (20% of the mean size) in ωB97M-V, 0.55 (23%) in ωB97M(2) and 0.35 (15%) in CCSD(T). So ωB97M-V missed our pass mark (0.5 eV and 15%). On the 26 reactions by which the slabs' methods were checked, the mean absolute error was 0.72 eV (21% of the mean size) in ωB97M-V, 0.85 (25%) in ωB97M(2) and 0.32 (9.4%) in CCSD(T). On the 3 that burn ligands, the mean absolute error was 1.68 eV (2.7% of the mean size) in ωB97M-V, 1.68 (2.7%) in ωB97M(2) and 0.32 (2.1%) in CCSD(T) (on the 1 that gave a value). No scored case had Rh or Ir.", "enthalpy_at_25_°C_eV": {"CCSD(T)": 1.29, "ωB97M-V": 1.31, "ωB97M(2)": 2.17}}}, "doses": [{"dose": "Ir(CH2CHCH2)(CO)3", "sum": "Ir(CH2CHCH2)(CO)3(g) + Al* → IrAl(s) + 5/6 CH3CHCH2(g) + 3 CO(g) + 1/4 C2*", "steps": [{"step": "Ir(CH2CHCH2)(CO)3(g) → Ir(CH2CHCH2)(CO)3*", "rev-vdW-DF2": [-3.61, 0.0, 3.7, 3.6, 3.6], "r²SCAN+rVV10": [-4.06, 0.0, 3.7, 3.6, 3.6], "optB88-vdW": [-3.5, 0.0, 3.7, 3.6, 3.6], "RPBE": [-1.69, 0.0, 3.7, 3.6, 3.6]}, {"step": "Ir(CH2CHCH2)(CO)3* → Ir(CO)3* + CH2CHCH2*", "rev-vdW-DF2": [-0.46, 0.47, 9.1, 10.0, 10.6], "r²SCAN+rVV10": [-0.47, 0.56, 8.2, 9.2, 9.9], "optB88-vdW": [-0.42, 0.36, 10.3, 10.9, 11.4], "RPBE": [-0.65, 0.27, 11.2, 11.7, 12.1], "bonds_at_the_saddle": "Ir–C 3.47 Å", "log10_prefactor": 14.1}, {"step": "Ir(CO)3* → Ir(CO)2* + CO*", "rev-vdW-DF2": [-0.51, 0.12, 11.4, 11.6, 11.8], "r²SCAN+rVV10": [-0.62, 0.09, 11.7, 11.9, 12.0], "optB88-vdW": [-0.56, 0.11, 11.5, 11.7, 11.9], "RPBE": [-0.68, 0.1, 11.6, 11.8, 12.0], "bonds_at_the_saddle": "Ir–C 2.55 Å", "log10_prefactor": 12.7}, {"step": "Ir(CO)2* → Ir(CO)* + CO*", "rev-vdW-DF2": [0.03, 0.57, 6.6, 7.6, 8.3], "r²SCAN+rVV10": [0.0, 0.54, 6.9, 7.8, 8.5], "optB88-vdW": [0.04, 0.63, 5.9, 7.1, 7.8], "RPBE": [0.02, 0.74, 4.8, 6.1, 7.0], "bonds_at_the_saddle": "Ir–C 2.59 Å", "log10_prefactor": 12.6}, {"step": "CH2CHCH2* → CH2CHCH* + H*", "times": "1/6", "rev-vdW-DF2": [0.25, 0.9, 4.9, 6.3, 7.4], "r²SCAN+rVV10": [0.22, 0.88, 5.1, 6.5, 7.5], "optB88-vdW": [0.27, 0.94, 4.4, 6.0, 7.1], "RPBE": [0.29, 0.93, 4.6, 6.1, 7.2], "bonds_at_the_saddle": "C–H 1.45 Å", "log10_prefactor": 14.3}, {"step": "CH2CHCH* → CHCHCH* + H*", "times": "1/6", "rev-vdW-DF2": [-0.42, 0.36, 10.5, 11.0, 11.4], "r²SCAN+rVV10": [-0.5, 0.29, 11.3, 11.7, 11.9], "optB88-vdW": [-0.4, 0.44, 9.7, 10.3, 10.8], "RPBE": [-0.44, 0.38, 10.3, 10.9, 11.2], "bonds_at_the_saddle": "C–H 1.51 Å", "log10_prefactor": 14.2}, {"step": "CHCHCH* → C2H2* + CH*", "times": "1/6", "rev-vdW-DF2": [0.21, 1.34, -0.8, 1.5, 3.2], "r²SCAN+rVV10": [0.02, 1.31, -0.5, 1.8, 3.4], "optB88-vdW": [0.35, 1.47, -2.3, 0.4, 2.2], "RPBE": [0.33, 1.5, -2.6, 0.1, 2.0], "bonds_at_the_saddle": "C–C 2.13 Å", "log10_prefactor": 13.3}, {"step": "Ir(CO)* → Ir* + CO*", "rev-vdW-DF2": [0.16, 0.66, 5.6, 6.8, 7.7], "r²SCAN+rVV10": [0.14, 0.62, 6.0, 7.2, 8.0], "optB88-vdW": [0.18, 0.73, 4.9, 6.2, 7.2], "RPBE": [0.21, 0.85, 3.6, 5.1, 6.2], "bonds_at_the_saddle": "Ir–C 2.38 Å", "log10_prefactor": 12.6}, {"step": "CO* → CO(g)", "times": "3", "rev-vdW-DF2": [2.19, 2.19, -6.7, -2.8, -0.1], "r²SCAN+rVV10": [2.42, 2.42, -9.0, -4.7, -1.7], "optB88-vdW": [2.11, 2.11, -5.8, -2.0, 0.6], "RPBE": [1.85, 1.85, -3.1, 0.2, 2.5], "log10_prefactor": 16.5}, {"step": "2 CH* → C2H2*", "times": "1/12", "rev-vdW-DF2": [-1.17, 0.81, 3.3, 4.8, 5.9], "r²SCAN+rVV10": [-1.2, 0.86, 2.7, 4.4, 5.5], "optB88-vdW": [-1.25, 0.73, 4.1, 5.5, 6.5], "RPBE": [-1.05, 0.98, 1.5, 3.4, 4.7], "bonds_at_the_saddle": "C–C 2.18 Å", "log10_prefactor": 12.0}, {"step": "C2H2* → CHC* + H*", "times": "1/4", "rev-vdW-DF2": [0.52, 1.67, -2.4, 0.5, 2.6], "r²SCAN+rVV10": [0.47, 1.72, -2.9, 0.1, 2.2], "optB88-vdW": [0.55, 1.74, -3.1, -0.1, 2.0], "RPBE": [0.57, 1.69, -2.6, 0.3, 2.4], "bonds_at_the_saddle": "C–H 1.43 Å", "log10_prefactor": 15.2}, {"step": "CHC* → C2* + H*", "times": "1/4", "rev-vdW-DF2": [0.0, 1.06, 3.1, 4.9, 6.2], "r²SCAN+rVV10": [-0.06, 1.07, 3.0, 4.8, 6.1], "optB88-vdW": [0.0, 1.09, 2.7, 4.6, 5.9], "RPBE": [0.08, 1.14, 2.3, 4.2, 5.6], "bonds_at_the_saddle": "C–H 1.48 Å", "log10_prefactor": 14.2}, {"step": "CH2CHCH2* + H* → CH3CHCH2*", "times": "5/6", "rev-vdW-DF2": [0.26, 0.94, 2.3, 4.1, 5.3], "r²SCAN+rVV10": [0.3, 0.94, 2.4, 4.1, 5.4], "optB88-vdW": [0.18, 0.99, 1.9, 3.7, 5.0], "RPBE": [0.11, 0.94, 2.4, 4.1, 5.4], "bonds_at_the_saddle": "C–H 1.48 Å", "log10_prefactor": 12.4}, {"step": "CH3CHCH2* → CH3CHCH2(g)", "times": "5/6", "rev-vdW-DF2": [1.27, 1.27, 4.7, 6.9, 8.4], "r²SCAN+rVV10": [1.5, 1.5, 2.2, 4.8, 6.6], "optB88-vdW": [1.19, 1.19, 5.5, 7.6, 9.0], "RPBE": [0.43, 0.43, 13.0, 13.1, 13.1], "log10_prefactor": 18.0}, {"step": "Ir* → Ir(s)", "reaction_energy_eV": {"rev-vdW-DF2": -1.71, "r²SCAN+rVV10": -1.82, "optB88-vdW": -1.55, "RPBE": -1.53}}, {"step": "Ir(s) + Al* → IrAl(s)", "reaction_energy_eV": {"rev-vdW-DF2": -0.97, "r²SCAN+rVV10": -1.13, "optB88-vdW": -0.99, "RPBE": -1.17}}]}, {"dose": "Al(C2H5)3", "sum": "Al(C2H5)3(g) + 1/4 C2* → Al* + 13/4 C2H4(g) + H2(g)", "steps": [{"step": "Al(C2H5)3(g) → Al(C2H5)3*", "rev-vdW-DF2": [-2.06, 0.0, 4.9, 4.8, 4.8], "r²SCAN+rVV10": [-2.34, 0.0, 4.9, 4.8, 4.8], "optB88-vdW": [-2.05, 0.0, 4.9, 4.8, 4.8], "RPBE": [-0.58, 0.0, 4.5, 3.6, 3.0]}, {"step": "Al(C2H5)3* → Al(C2H5)2* + C2H5*, with no saddle by assumption", "note": "Many starts of Al(C2H5)3* fell apart as they relaxed on the learned potential PET-MAD, so the simulation lets it split and rejoin with no saddle, beside any path that has one. DFT didn't test that.", "reaction_energy_eV": {"rev-vdW-DF2": -0.47, "r²SCAN+rVV10": -0.59, "optB88-vdW": -0.36, "RPBE": -0.49}}, {"step": "Al(C2H5)2* → Al(C2H5)* + C2H5*", "rev-vdW-DF2": [-0.37, 0.36, 9.4, 10.0, 10.5], "r²SCAN+rVV10": [-0.32, 0.45, 8.4, 9.2, 9.8], "optB88-vdW": [-0.38, 0.34, 9.5, 10.2, 10.6], "RPBE": [-0.53, 0.3, 10.0, 10.5, 10.9], "bonds_at_the_saddle": "Al–C 2.81 Å", "log10_prefactor": 13.1}, {"step": "Al(C2H5)* → Al* + C2H5*", "rev-vdW-DF2": [0.7, 1.51, -3.5, -0.8, 1.2], "r²SCAN+rVV10": [0.79, 1.75, -6.0, -2.8, -0.6], "optB88-vdW": [0.75, 1.55, -3.9, -1.1, 0.9], "RPBE": [1.09, 1.94, -8.0, -4.5, -2.0], "bonds_at_the_saddle": "Al–C 2.69 Å", "log10_prefactor": 12.6}, {"step": "C2H5* → C2H4* + H*", "times": "3", "rev-vdW-DF2": [-0.64, 0.55, 7.5, 8.3, 8.9], "r²SCAN+rVV10": [-0.8, 0.49, 8.2, 8.9, 9.4], "optB88-vdW": [-0.52, 0.68, 6.1, 7.2, 7.9], "RPBE": [-0.49, 0.7, 6.0, 7.0, 7.8], "bonds_at_the_saddle": "C–H 1.55 Å", "log10_prefactor": 13.2}, {"step": "C2* + H* → CHC*", "times": "1/4", "rev-vdW-DF2": [0.0, 1.05, 1.8, 3.7, 5.0], "r²SCAN+rVV10": [0.06, 1.13, 1.0, 3.0, 4.5], "optB88-vdW": [0.0, 1.1, 1.3, 3.3, 4.7], "RPBE": [-0.08, 1.05, 1.8, 3.7, 5.1], "bonds_at_the_saddle": "C–H 1.48 Å", "log10_prefactor": 13.0}, {"step": "CHC* + H* → CH2C*", "times": "1/4", "rev-vdW-DF2": [0.04, 1.1, 1.3, 3.3, 4.8], "r²SCAN+rVV10": [0.23, 1.21, 0.1, 2.4, 3.9], "optB88-vdW": [-0.04, 1.11, 1.2, 3.2, 4.7], "RPBE": [-0.1, 1.03, 2.0, 3.9, 5.3], "bonds_at_the_saddle": "C–H 1.39 Å", "log10_prefactor": 13.0}, {"step": "CH2C* + H* → CH2CH*", "times": "1/4", "rev-vdW-DF2": [0.0, 0.53, 6.5, 7.5, 8.2], "r²SCAN+rVV10": [-0.02, 0.53, 6.4, 7.4, 8.1], "optB88-vdW": [0.02, 0.54, 6.4, 7.4, 8.1], "RPBE": [-0.02, 0.65, 5.2, 6.4, 7.2], "bonds_at_the_saddle": "C–H 1.51 Å", "log10_prefactor": 12.1}, {"step": "CH2CH* + H* → C2H4*", "times": "1/4", "rev-vdW-DF2": [-0.05, 0.63, 5.7, 6.9, 7.7], "r²SCAN+rVV10": [0.02, 0.66, 5.5, 6.7, 7.6], "optB88-vdW": [-0.14, 0.66, 5.4, 6.7, 7.5], "RPBE": [-0.14, 0.64, 5.7, 6.9, 7.7], "bonds_at_the_saddle": "C–H 1.52 Å", "log10_prefactor": 12.5}, {"step": "C2H4* → C2H4(g)", "times": "13/4", "rev-vdW-DF2": [1.34, 1.34, 3.1, 5.4, 7.0], "r²SCAN+rVV10": [1.57, 1.57, 0.6, 3.3, 5.2], "optB88-vdW": [1.24, 1.24, 4.1, 6.3, 7.7], "RPBE": [0.69, 0.69, 10.0, 11.1, 11.9], "log10_prefactor": 17.2}, {"step": "2 H* → H2*, with no saddle by assumption", "note": "Many starts of H2* fell apart as they relaxed on the learned potential PET-MAD, so the simulation lets it split and rejoin with no saddle, beside any path that has one. DFT didn't test that.", "reaction_energy_eV": {"rev-vdW-DF2": 1.2, "r²SCAN+rVV10": 1.43, "optB88-vdW": 1.09, "RPBE": 1.04}}, {"step": "H2* → H2(g)", "rev-vdW-DF2": [0.04, 0.04, 11.7, 11.6, 11.5], "r²SCAN+rVV10": [0.04, 0.04, 11.7, 11.6, 11.5], "optB88-vdW": [0.06, 0.06, 11.5, 11.5, 11.4], "RPBE": [-0.01, 0.0, 12.2, 12.0, 11.9], "log10_prefactor": 11.9}]}]}, "competing_reactions": {"fastest_steps_of_each_reactant_and_ligand": {"Ir(CH2CHCH2)(CO)3*": [{"step": "Ir(CH2CHCH2)(CO)3* → Ir(CO)3* + CH2CHCH2*", "values": "as above"}, {"step": "Ir(CH2CHCH2)(CO)3* → Ir(CH2CHCH2)(CO)2* + CO*", "rev-vdW-DF2": [-0.88, 0.51, 7.7, 8.6, 9.2], "r²SCAN+rVV10": [-1.01, 0.5, 7.8, 8.7, 9.3], "optB88-vdW": [-0.86, 0.53, 7.5, 8.4, 9.1], "RPBE": [-1.22, 0.48, 8.0, 8.9, 9.4], "bonds_at_the_saddle": "Ir–C 2.60 Å", "log10_prefactor": 13.1}, {"step": "Ir(CH2CHCH2)(CO)3* + H* → Ir(CO)3* + CH3CHCH2*", "note": "Its top isn't a converged saddle, but is held where a learned potential's was.", "rev-vdW-DF2": [-0.2, 0.77, 5.9, 7.2, 8.2], "r²SCAN+rVV10": [-0.17, 0.87, 4.8, 6.3, 7.4], "optB88-vdW": [-0.24, 0.71, 6.6, 7.8, 8.7], "RPBE": [-0.54, 0.64, 7.3, 8.4, 9.2], "log10_prefactor": 14.0}, {"step": "Ir(CH2CHCH2)(CO)3* → Ir(CH2CHCH2)(CO)3(g)", "rev-vdW-DF2": [3.61, 3.61, -17.9, -11.3, -6.7], "r²SCAN+rVV10": [4.06, 4.06, -22.7, -15.3, -10.1], "optB88-vdW": [3.5, 3.5, -16.7, -10.3, -5.9], "RPBE": [1.69, 1.69, 2.6, 5.6, 7.7], "log10_prefactor": 20.4}], "Al(C2H5)3*": [{"step": "Al(C2H5)3* → Al(C2H5)2* + C2H5*", "note": "Its lowest proposed path had no saddle. Any further barrier is the height of a pose on that path over the lowest one.", "rev-vdW-DF2": [-0.47, 0.0, 12.5, 12.5, 12.5], "r²SCAN+rVV10": [-0.59, 0.0, 12.3, 12.3, 12.3], "optB88-vdW": [-0.36, 0.0, 12.8, 12.7, 12.6], "RPBE": [-0.49, 0.0, 12.8, 12.7, 12.6], "log10_prefactor": 12.5}, {"step": "Al(C2H5)3* → Al(C2H5)3(g)", "rev-vdW-DF2": [2.06, 2.06, -2.4, 1.3, 3.8], "r²SCAN+rVV10": [2.34, 2.34, -5.4, -1.2, 1.7], "optB88-vdW": [2.05, 2.05, -2.2, 1.4, 3.9], "RPBE": [0.58, 0.58, 13.0, 13.1, 13.1], "log10_prefactor": 19.4}], "CH2CHCH2*": [{"step": "CH2CHCH2* → CH2CHCH* + H*", "values": "as above"}], "CO*": [{"step": "CO* → CO(g)", "values": "as above"}, {"step": "CO* → C* + O*", "rev-vdW-DF2": [1.5, 2.81, -17.1, -12.0, -8.4], "r²SCAN+rVV10": [1.54, 3.0, -19.1, -13.7, -9.8], "optB88-vdW": [1.4, 2.82, -17.2, -12.1, -8.5], "RPBE": [2.09, 3.19, -21.1, -15.4, -11.3], "bonds_at_the_saddle": "C–O 1.79 Å", "log10_prefactor": 12.7}], "C2H5*": [{"step": "C2H5* → CH3CH* + H*", "rev-vdW-DF2": [-0.12, 0.46, 9.0, 9.6, 10.1], "r²SCAN+rVV10": [-0.23, 0.4, 9.7, 10.2, 10.6], "optB88-vdW": [0.0, 0.59, 7.7, 8.5, 9.2], "RPBE": [0.0, 0.54, 8.1, 8.9, 9.5], "bonds_at_the_saddle": "C–H 1.56 Å", "log10_prefactor": 13.7}, {"step": "C2H5* → C2H4* + H*", "values": "as above"}, {"step": "C2H5* → CH2* + CH3*", "rev-vdW-DF2": [0.37, 1.54, -3.4, -0.6, 1.3], "r²SCAN+rVV10": [0.29, 1.51, -3.0, -0.3, 1.6], "optB88-vdW": [0.46, 1.66, -4.6, -1.6, 0.5], "RPBE": [0.48, 1.7, -5.1, -2.0, 0.1], "bonds_at_the_saddle": "C–C 1.93 Å", "log10_prefactor": 13.0}]}, "the_precursor_alone": {"about": "One dose and purge of the precursor on the clean face at 400 °C, in rev-vdW-DF2's simulation.", "gases_given_off_less_taken_up_per_nm2": {"CO(g)": 67, "C2H2(g)": 28, "H2(g)": 28, "Ir(CH2CHCH2)(CO)3(g)": -22, "CH3CHCH2(g)": 0.038}, "left_on_each_nm2": {"C2*": 5.6, "Ir*": 0.068}, "one_of_its_routes": "Ir(CH2CHCH2)(CO)3(g) → Ir(s) + 3/2 C2H2(g) + 3 CO(g) + H2(g)", "steps": [{"step": "Ir(CH2CHCH2)(CO)3(g) → Ir(CH2CHCH2)(CO)3*", "values": "as above"}, {"step": "Ir(CH2CHCH2)(CO)3* → Ir(CO)3* + CH2CHCH2*", "values": "as above"}, {"step": "Ir(CO)3* → Ir(CO)2* + CO*", "values": "as above"}, {"step": "Ir(CO)2* → Ir(CO)* + CO*", "values": "as above"}, {"step": "CH2CHCH2* → CH2CHCH* + H*", "values": "as above"}, {"step": "CH2CHCH* → CHCHCH* + H*", "values": "as above"}, {"step": "CHCHCH* → C2H2* + CH*", "values": "as above"}, {"step": "Ir(CO)* → Ir* + CO*", "values": "as above"}, {"step": "CO* → CO(g)", "times": "3", "values": "as above"}, {"step": "2 CH* → C2H2*", "times": "1/2", "values": "as above"}, {"step": "C2H2* → C2H2(g)", "times": "3/2", "rev-vdW-DF2": [2.75, 2.75, -11.4, -6.5, -3.0], "r²SCAN+rVV10": [3.1, 3.1, -15.1, -9.5, -5.6], "optB88-vdW": [2.6, 2.6, -9.8, -5.1, -1.8], "RPBE": [2.08, 2.08, -4.2, -0.5, 2.1], "log10_prefactor": 17.7}, {"step": "2 H* → H2*, with no saddle by assumption", "values": "as above"}, {"step": "H2* → H2(g)", "values": "as above"}, {"step": "Ir* → Ir(s)", "values": "as above"}]}, "by_thermodynamics": {"about": "Each reactant's most favourable overall reaction by itself or with the film, whatever its rate, among the calculated solids and this network's gases, by rev-vdW-DF2's free energy at 300 °C.", "Ir(CH2CHCH2)(CO)3": {"reaction": "2 IrAl(s) + Ir(CH2CHCH2)(CO)3(g) → Al2O3(s) + 3 Ir(s) + 19/4 C(s) + 5/4 CH4(g)", "electronic energy, and free energy at 200, 300 and 400 °C with each gas at 1 bar, in eV": {"rev-vdW-DF2": [-10.09, -9.28, -9.12, -8.95], "r²SCAN+rVV10": [-10.71, -9.9, -9.74, -9.56], "optB88-vdW": [-10.53, -9.72, -9.56, -9.38], "RPBE": [-6.9, -6.1, -5.93, -5.76]}, "agreement": "The functionals agree on the sign at 300 °C, where they differ by up to 3.81 eV, or 44% of its mean size."}, "Al(C2H5)3": {"reaction": "1/2 IrAl(s) + Al(C2H5)3(g) → 1/2 IrAl3(s) + 9/4 C(s) + 15/4 CH4(g)", "electronic energy, and free energy at 200, 300 and 400 °C with each gas at 1 bar, in eV": {"rev-vdW-DF2": [-2.57, -4.08, -4.36, -4.63], "r²SCAN+rVV10": [-2.7, -4.21, -4.49, -4.76], "optB88-vdW": [-2.45, -3.96, -4.24, -4.51], "RPBE": [-2.46, -3.97, -4.25, -4.52]}, "agreement": "The functionals agree on the sign at 300 °C, where they differ by up to 0.25 eV, or 6% of its mean size."}}, "decomposition_in_the_gas": {"method": "Single points in Gaussian bases in our DFT code, on PBE0-D3(BJ) structures, for the single steps that a search with the learned potential OrbMol-v2 found likeliest. Saddles have transition-state theory's rates, and bonds that break without one a ceiling, from rejoining at every collision. The rates are for 10 Pa of the vapour in 100 Pa of N2, and are forward ones alone, so less is lost where the products rejoin. Surfaces, chains and routes of several steps aren't counted, and can be far faster. Against 5 measured rates of silanes' and aluminium alkyls' eliminations at high pressure, the rates were off by a mean factor of 18.1 in ωB97M-V, 19.8 in PBE0-D3(BJ) and 86.0 in r²SCAN-D4. As free-energy barriers, in ωB97M-V, 8 differences between them of over 0.2 eV (0.68 on average) were 29% off, and 100% had the right sign. So ωB97M-V missed our pass mark (tenfold, with differences under 50% off and 85% right in sign). No transition metal's rate was checked, nor the slowing at low pressure. These rates aren't in the simulation.", "Ir(CH2CHCH2)(CO)3": {"fastest_at_400_°C": "Ir(CH2CHCH2)(CO)3 → Ir(CH2CHCH2)(CO)2 + CO", "log10 of a ceiling on the calculated channels' forward rate per second at 200, 300 and 400 °C": {"ωB97M-V": [6.3, 6.6, 6.7], "PBE0-D3(BJ)": [5.6, 6.2, 6.6], "r²SCAN-D4": [5.3, 6.1, 6.5], "ωB97M(2)": [5.9, 6.4, 6.7], "CCSD(T)": [6.3, 6.7, 6.7]}}, "Al(C2H5)3": {"fastest_at_400_°C": "Al(C2H5)3 → AlH(C2H5)2 + C2H4", "log10 of the calculated channels' forward rate per second at 200, 300 and 400 °C": {"ωB97M-V": [-1.5, 1.0, 2.8], "PBE0-D3(BJ)": [-0.8, 1.6, 3.3], "r²SCAN-D4": [0.5, 2.6, 4.2], "ωB97M(2)": [-2.0, 0.6, 2.4], "CCSD(T)": [-1.8, 0.8, 2.6]}}}}, "simulated_growth": {"about": "Simulated every 25 °C. Growth is the metal's atoms a nm² in the last cycle, and counts from 0.15. It's unlimited, as in chemical vapour deposition, if it's over 30 or if a dose of the precursor by itself still deposits over a quarter as much after 200 to 1,900 s of it, on the shared steps, which lack any traps or routes that this cycle's add. That deposit may then still be changing, by tenfold or more. What one reactant deposits otherwise is named at about that share, and etching is a net loss of the metal. Such rates assume an endless supply of gas. Self-limited growth needn't be saturated, since the cycle may clear the residues that stop a reactant by itself. A window is where growth is self-limited, the metal's share of the deposit is within 9 at.% of the film's, the precursor doesn't go on depositing with its residues, and no foreign solid is named. One is named only if it's favoured at the end of every dose (in unlimited growth, of the precursor's), among the elements and the incomplete set of compounds, nearly all binary, that were calculated. The face also has to hold over one atom a nm² of each of its foreign elements, even if only in whole ligands, so a solid may be favoured within a window too. Of several, the one that gains most for each of its atoms is named, though another may be more stable. Where the cycles swing, and no solid passes that test in all of them, one that passes it in over half of them is named. All four functionals put every checked deposition from a halide, a carbonyl or RuO4 too far uphill, by about half of its enthalpy's mean size, so a lack of growth, or etching, may be false even where they agree.", "doubt": "Any metal from the precursor by itself grows at this compound face's rates, though it would soon cover the face, so such growth may be false. The precursor's carbon has no sink in the model's main runs, so any that stays shuts the face, and limits the growth by assumption. A lack of deposition by the precursor alone, or a window's upper end, is therefore no sign that it's stable. In the other limit, if its carbon can also become graphite with no barrier, which may be too easy, the precursor alone first goes on depositing at 275 °C in rev-vdW-DF2. Only bare C atoms and chains become graphite, so any other fragments can jam the face, and delay that by over 100 K.", "rev-vdW-DF2": {"outcomes": {"50 to 75 °C": "no growth of IrAl, with solid C favoured", "100 °C": "no growth of IrAl", "125 to 250 °C": "no growth of IrAl, with solid C favoured", "275 °C": "no growth of IrAl, with solid C favoured; the co-reactant by itself, from the clean face, goes on depositing its own metal", "300 to 650 °C": "no growth of IrAl, with solid C favoured"}, "°C": [100, 150, 200, 250, 300, 350, 400], "Ir in a cycle": [0.022, 0, 0, 0.057, 0.087, 0.036, 0.014], "Al in a cycle": [0, 0, 0.023, 0.057, 0.027, 0.019, 0.045], "Ir from the precursor alone, with no sink for its carbon": [0.013, 0, 0, 0.018, 0.082, 0.068, 0.028], "Ir from the precursor alone, if its residues can form solids, and its carbon graphite, with no barrier": [0.013, 0, 0, 0.018, 4.1, 5.8, 23], "atoms from Al(C2H5)3 alone, in one dose after a long exposure of the clean face": [0, 0, 0, 0.059, 0, 0, 0], "still_changing_in_the_last_cycle": "100, 275, 325 to 375 and 625 to 650 °C", "earlier_cycles_that_did_grow_where_the_last_doesn't,_if_ten_or_more": {"125 °C": 13}, "C left in broken ligands by its first dose": [1.1, 7.8, 12, 12, 12, 12, 11], "at_400_°C_where_the_cycles_give_no_growth": {"left_on_each_nm2": {"C2*": 7.5, "Al*": 5.5, "Al(C2H5)*": 4.7}, "most_limiting_step": "None was confirmed. Making Ir(CH2CHCH2)(CO)3* → Ir(CH2CHCH2)(CO)2* + CO* ten times faster both ways raises the growth a few cycles later from 0.014 to 0.13, the most of 4 tried that pile up no residue, but that gain fades. Over the last 20 of 200 more cycles the mean growth is 3.6e-07 with that haste, and 6.5e-08 without. No other step was followed so long."}}, "r²SCAN+rVV10": {"outcomes": {"50 °C": "no growth of IrAl", "75 to 100 °C": "no growth of IrAl, with solid C favoured", "125 °C": "no growth of IrAl", "150 to 300 °C": "no growth of IrAl, with solid C favoured", "325 to 350 °C": "no growth of IrAl, with solid C favoured; the co-reactant by itself, from the clean face, goes on depositing its own metal", "375 to 400 °C": "the cycles deposit an excess of the co-reactant's metal, with solid C favoured; the co-reactant by itself, from the clean face, goes on depositing its own metal", "425 °C": "unlimited growth, off the film's composition, with solid C favoured; the co-reactant by itself, from the clean face, goes on depositing its own metal", "450 to 500 °C": "unlimited growth, off the film's composition, with solid C favoured", "525 °C": "unlimited growth, with solid C favoured", "550 to 575 °C": "no growth of IrAl, with solid C favoured", "600 °C": "no growth of IrAl, with solid C favoured; the co-reactant by itself, from the clean face, goes on depositing its own metal", "625 to 650 °C": "no growth of IrAl, with solid C favoured"}, "°C": [100, 150, 200, 250, 300, 350, 400], "Ir in a cycle": [0.0051, 0, 0, 0.036, 0.14, 0.11, 0.12], "Al in a cycle": [0, 0, 0, 0.0063, 0.11, 0.38, 5.3], "Ir from the precursor alone, with no sink for its carbon": [0, 0.012, 0, 0.0068, 0.14, 0.1, 0.13], "Ir from the precursor alone, if its residues can form solids, and its carbon graphite, with no barrier": [0, 0.012, 0, 0.0068, 4.2, 5.1, 15], "atoms from Al(C2H5)3 alone, in one dose after a long exposure of the clean face": [0, 0, 0, 0, 0.068, 0.83, 5.2], "still_changing_in_the_last_cycle": "125, 350 and 575 °C", "earlier_cycles_that_did_grow_where_the_last_doesn't,_if_ten_or_more": {"150 °C": 10, "275 °C": 18}, "where_the_layer_swings_from_cycle_to_cycle_so_that_the_last_ones'_mean_is_given": "500 °C", "C left in broken ligands by its first dose": [3.4, 12, 12, 12, 12, 12], "at_350_°C_where_the_cycles_give_no_growth": {"left_on_each_nm2": {"Al*": 16, "C2*": 5.9, "Al(C2H5)*": 4.7}, "most_limiting_step": "Ir(CH2CHCH2)(CO)3* → Ir(CH2CHCH2)(CO)2* + CO*, in the dose and purge of Ir(CH2CHCH2)(CO)3. Its barrier on the bare face is 0.50 eV. Made ten times faster both ways, it raises the growth a few cycles later from 0.11 to 0.59, the most of 32 tried that pile up no residue. Over the last 20 of 200 more cycles the mean growth is 0.59 with that haste, and 0.11 without."}}, "optB88-vdW": {"outcomes": {"50 to 75 °C": "no growth of IrAl", "100 to 650 °C": "no growth of IrAl, with solid C favoured"}, "°C": [100, 150, 200, 250, 300, 350, 400], "Ir in a cycle": [0.021, 0, 0, 0.01, 0.12, 0, 0], "Al in a cycle": [0, 0, 0.012, 0.01, 0.12, 0, 0], "Ir from the precursor alone, with no sink for its carbon": [0.013, 0, 0, 0, 0.08, 0.12, 0], "Ir from the precursor alone, if its residues can form solids, and its carbon graphite, with no barrier": [0.013, 0, 0, 0, 0.083, 8.1], "still_changing_in_the_last_cycle": "100, 225 and 300 to 325 °C", "earlier_cycles_that_did_grow_where_the_last_doesn't,_if_ten_or_more": {"125 °C": 12, "300 °C": 68, "325 °C": 39, "350 °C": 11}, "C left in broken ligands by its first dose": [0.3, 6.4, 12, 12, 12, 10, 8.0], "at_400_°C_where_the_cycles_give_no_growth": {"left_on_each_nm2": {"C2*": 7.9, "Al(C2H5)*": 4.7, "Al*": 2.5}}}, "RPBE": {"outcomes": {"50 to 75 °C": "no growth of IrAl", "100 to 275 °C": "no growth of IrAl, with solid C favoured", "300 to 325 °C": "unlimited growth, off the film's composition, with solid C favoured", "350 to 650 °C": "no growth of IrAl, with solid C favoured"}, "°C": [100, 150, 200, 250, 300, 350, 400], "Ir in a cycle": [0, 0.007, 0, 0, 0.22, 0, 0], "Al in a cycle": [0, 0, 0, 0, 0, 0, 0], "Ir from the precursor alone, with no sink for its carbon": [0.014, 0, 0.019, 0, 0.06, 0.89, 0], "Ir from the precursor alone, if its residues can form solids, and its carbon graphite, with no barrier": [0.014, 0, 0.019, 0, 0.06, 1.9, 7.1], "still_changing_in_the_last_cycle": "175, 325 and 575 to 600 °C", "earlier_cycles_that_did_grow_where_the_last_doesn't,_if_ten_or_more": {"350 °C": 48}, "C left in broken ligands by its first dose": [12, 12, 12, 7.0, 2.0], "at_275_°C_where_the_cycles_give_no_growth": {"left_on_each_nm2": {"Al(C2H5)*": 4.7, "CHCHCH*": 3.6, "C2*": 0.37, "Ir*": 0.073}, "most_limiting_step": "CHCHCH* → C2H2* + CH*, in the dose and purge of Al(C2H5)3. Its barrier on the bare face is 1.50 eV. Made ten times faster both ways, it raises the growth a few cycles later from 0.034 to 0.51, the most of 14 tried that pile up no residue. Over the last 20 of 200 more cycles the mean growth is 0.48 with that haste, and 0.033 without."}}, "rev-vdW-DF2, if every adsorbate crowds every other": {"50 to 75 °C": "no growth of IrAl", "100 to 650 °C": "no growth of IrAl, with solid C favoured"}}, "one_simulated_cycle": {"about": "Cycle 100 of rev-vdW-DF2's simulation at 400 °C, on each nm². Only the largest amounts are given.", "doses": [{"dose": "Ir(CH2CHCH2)(CO)3", "gases_given_off_less_taken_up": {"CO(g)": 0.043, "C2H2(g)": 0.021, "H2(g)": 0.016, "Ir(CH2CHCH2)(CO)3(g)": -0.014}, "left_after_its_purge": {"C2*": 7.5, "Al*": 5.5, "Al(C2H5)*": 4.7}, "change_in_solids": {}}, {"dose": "Al(C2H5)3", "gases_given_off_less_taken_up": {"C2H4(g)": 0.12, "H2(g)": 0.11, "Al(C2H5)3(g)": -0.05, "C2H2(g)": 0.021}, "left_after_its_purge": {"C2*": 7.5, "Al*": 5.5, "Al(C2H5)*": 4.7}, "change_in_solids": {}}], "atoms_still_piling_up_in_each_cycle": {"C": 0.02}}, "simulated_window_up_to_400_°C": {"rev-vdW-DF2": "none", "r²SCAN+rVV10": "none", "optB88-vdW": "none", "RPBE": "none", "agreement": "No functional has one.", "rev-vdW-DF2, if every adsorbate crowds every other": "none"}}